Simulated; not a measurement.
{"formula": "CaLaAgSn", "space_group": "F-43m", "property": "orbital make-up of the electronic states", "method": {"name": "r²SCAN, with Löwdin's projections of the states", "program": "our DFT code", "known_error": "In our tests on 61 crystals, our DFT code and VASP agreed within 0.05 eV on a centre and 1 point on a share nine times in ten, but another choice of orbitals often changes a share by 10 to 60% of itself, and typically moves a centre by 0.1 eV, or by 0.3 for an early metal's d and 0.7 for a metal's p."}, "notes": ["Our DFT code projects the states on free atoms' orbitals, made orthogonal by Löwdin's method, and our own script averages over energy, so counts and shares are approximate.", "A shell's centre is the mean energy of the middle 80% of its filled states, over all its element's atoms, and its marks are the means around their 10% and 90% points. Its count includes its share of the bonds, so a formally empty shell has one too.", "Energies are from the Fermi level, and states are counted down to −12 eV, or −17 for La 5d, Sn 5s and Sn 5p. A shell may have gaps between its marks, so its centre is a mean and needn't be a level. Weight in a distant band can pull a mark far out, and the centre too.", "Densities of states are of both spins, and are converged to about 5%, except beside narrow peaks and in dips. Those at the Fermi level are averaged over about 0.1 eV, so beside a steep edge they take in its tail.", "The rest of the states lies in shells that aren't named, such as most elements' outer s, or in no orbital, as between the atoms. Most metals' empty p shells aren't projected on, so their neighbours' counts and shares take in part of that weight.", "The empty d shell of Ca is projected on for the shares, and not for the counts.", "The d shells of Ca and La are wide enough to take in part of the neighbours' states, so their weight in the filled states and at the Fermi level can be too high.", "The f shell of La is empty in the free atom, so its count is mixed in from other states, and its weight in the filled states and at the Fermi level depends much on the projection.", "These states are calculated without spin–orbit coupling, which would split Sn 5p."], "values": {"filled_shells": {"La 5d": {"electrons_per_atom": 2.4, "centre_eV": -2.33, "lower_mark_eV": -5.9, "upper_mark_eV": -0.7}, "La 4f": {"electrons_per_atom": 0.2, "centre_eV": -1.45, "lower_mark_eV": -4.6, "upper_mark_eV": -0.2}, "Ag 4d": {"electrons_per_atom": 9.8, "centre_eV": -5.09, "lower_mark_eV": -5.2, "upper_mark_eV": -4.9}, "Sn 5s": {"electrons_per_atom": 1.5, "centre_eV": -7.5, "lower_mark_eV": -7.8, "upper_mark_eV": -5.6}, "Sn 5p": {"electrons_per_atom": 3.4, "centre_eV": -2.01, "lower_mark_eV": -3.8, "upper_mark_eV": -1.0}}, "states_at_the_fermi_level_per_eV_per_atom": 0.33, "mean_states_per_eV_per_atom_in_ranges_from_the_fermi_level": {"−1.5 to 0 eV": 0.39, "−0.3 to 0 eV": 0.22, "0 to 0.3 eV": 0.58, "0 to 1.5 eV": 1.31}, "shares_at_the_fermi_level_percent": {"La 5d": 47, "Ca 3d": 17, "Sn 5p": 10, "La 4f": 8, "Sn 5s": 2, "Ag 4d": 1, "the rest": 15}, "states_at_the_fermi_level_per_eV_per_atom_of_its_element": {"Ca 3d": 0.22, "La 5d": 0.61, "La 4f": 0.1, "Ag 4d": 0.017, "Sn 5s": 0.021, "Sn 5p": 0.13}}, "structure": {"cell": {"a": 7.671}, "sites": [["Ca", "4a", 0, 0, 0], ["La", "4b", 0.5, 0.5, 0.5], ["Ag", "4c", 0.25, 0.25, 0.25], ["Sn", "4d", 0.75, 0.75, 0.75]], "relaxed_in": "r²SCAN", "starting_structure": "a calculated one from the Alexandria database"}, "ground_state": {"method": "r²SCAN", "program": "our DFT code", "energy_above_hull_meV_per_atom": 28, "magnetic_order": "none"}, "notes_on_the_results": {"notes": ["Within 1.5 eV of the Fermi level the density of states, per eV and atom and averaged over about 0.1 eV, is highest (3.51) at the upper end of that range. Within 1.5 eV of the Fermi level it is lowest (0.21) at −0.15 eV."]}, "run_times": {"this_property": ["Our DFT code, r²SCAN single point with density of states, 2 runs (4 atoms, 8×8×8 k-mesh, 15×15×15 k-mesh for the density of states): 23 to 24 s each on 4 vCPUs (AMD EPYC).", "Of these, the runs added for the analysis of the shells (methods run: r²SCAN) used 96 vCPU-seconds.", "Of these, the runs added for the analysis of the Fermi level (methods run: r²SCAN) used 92 vCPU-seconds.", "A calculation may also rest on runs that weren't added for it."]}}